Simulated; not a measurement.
{"formula": "C20H28CoNa2O26", "space_group": "P-1", "property": "magnetic ordering temperature, exchange couplings and magnons", "method": {"name": "r²SCAN+U+rVV10 (U = 2.3 eV on Co) fit to collinear orders' energies, with a classical Monte Carlo", "program": "The DFT code and UppASD 6.0.2", "known_error": "On oxides and fluorides with a U it was mostly too low, and came within a quarter of the measured ordering temperature for 7 of 9 in our first test but only 1 of 11 in a second, where it gave 0.1 to 2 times the measured one, and it was far too high for a ferromagnetic iodide."}, "notes": ["These values belong to the calculated collinear order, which may well not be the real one, and another order would have others.", "The couplings are from the energies of collinear orders, with the relaxed crystal held. 12 runs were made, in cells of up to 154 atoms. The k-meshes have 8 to 12 points.", "The remaining notes are on the crystal's structure and ground state.", "In our tests on oxides, the gap in r²SCAN with a U missed measured ones by 0.5 eV on average, and was about as often too wide as too narrow.", "r²SCAN+U+rVV10 can choose the wrong magnetic order, or give one to a crystal that really has none.", "With a U, an order of the d orbitals can distort a crystal far more than it really does."], "caution": "The crystal's structure or ground state is in some doubt; see the notes after the results.", "structure": {"cell": {"a": 7, "b": 10.229, "c": 10.647, "alpha": 86.66, "beta": 71.75, "gamma": 78.1}, "sites": [["Na", "2i", 0.3179, 0.6727, 1], ["Co", "1a", 0, 0, 0], ["H", "2i", 0.0364, 0.1601, 0.5019], ["H", "2i", 0.0409, 0.0611, 0.7399], ["H", "2i", 0.0606, 0.2265, 0.0773], ["H", "2i", 0.1227, 0.4982, 0.7484], ["H", "2i", 0.1391, 0.2243, 0.9212], ["H", "2i", 0.2125, 0.9368, 0.7403], ["H", "2i", 0.2377, 0.3994, 0.0766], ["H", "2i", 0.2928, 0.0646, 0.2543], ["H", "2i", 0.3122, 0.3985, 0.9235], ["H", "2i", 0.3337, 0.9388, 0.0772], ["H", "2i", 0.3704, 0.5013, 0.2674], ["H", "2i", 0.4091, 0.9394, 0.9215], ["H", "2i", 0.4585, 0.9377, 0.2552], ["H", "2i", 0.4637, 0.8415, 0.504], ["C", "2i", 0.0388, 0.2784, 0.3286], ["C", "2i", 0.1089, 0.6131, 0.5781], ["C", "2i", 0.1321, 0.722, 0.3431], ["C", "2i", 0.1775, 0.4988, 0.6417], ["C", "2i", 0.1812, 0.6141, 0.4383], ["C", "2i", 0.3115, 0.3853, 0.5776], ["C", "2i", 0.3152, 0.5006, 0.3742], ["C", "2i", 0.3628, 0.2754, 0.6706], ["C", "2i", 0.3831, 0.3861, 0.4378], ["C", "2i", 0.4692, 0.7204, 0.6575], ["O", "2i", 0.0197, 0.8373, 0.3894], ["O", "2i", 0.0311, 0.2019, 0.9986], ["O", "2i", 0.093, 0.3025, 0.2082], ["O", "2i", 0.0961, 0.9977, 0.7981], ["O", "2i", 0.1035, 0.1664, 0.3752], ["O", "2i", 0.1975, 0.6999, 0.224], ["O", "2i", 0.2974, 0.2992, 0.7914], ["O", "2i", 0.3032, 0.9122, 0.9986], ["O", "2i", 0.3272, 0.4372, 0.0004], ["O", "2i", 0.4047, 0.0005, 0.1954], ["O", "2i", 0.4047, 0.8365, 0.6122], ["O", "2i", 0.4109, 0.6964, 0.7758], ["O", "2i", 0.4701, 0.1625, 0.6233]], "relaxed_in": "r²SCAN+U+rVV10 (U = 2.3 eV on Co)", "starting_structure": "a measured one from the Crystallography Open Database"}, "values": {"curie_temperature_K": null}, "ground_state": {"method": "r²SCAN+U+rVV10", "program": "dft", "energy_above_hull_meV_per_atom": 89, "magnetic_order": "ferromagnetic", "kind_of_order_is_decided_in_this_method": false}, "notes_on_the_results": {"notes": ["They are fitted to E = −Σ J e·e over pairs of unit vectors, so a positive J favours parallel spins. There are 3 couplings, out to 10.6 Å, which take in those of longer bonds. Of the couplings, 1 is too small to tell from none, and taken as none. The fit misses the energies by 0.00 meV per spin, where those energies span 0.00 meV per spin. The spins are Co 3.0 μB, by the orders' net moments.", "No coupling reaches 0.01 meV, so its spins are as good as free, and there are no values.", "The remaining notes are on the crystal's structure and ground state.", "Its volume ends 6% smaller than in the measured structure from which it began. The calculation leaves out thermal and zero-point expansion.", "The crystal's relaxation began in space group C2/m with 77 atoms in the primitive cell, and didn't keep that symmetry.", "The magnetic order is undecided, since the lowest states are too close to rank with confidence. The spins lie 7.0 Å or more apart and hardly couple, so they would be paramagnetic at all but the lowest temperatures."]}, "run_times": {"this_property": ["r²SCAN+U+rVV10 single point, 12 runs (154 atoms, spin-polarised): from 32 s to 47 s (both of those: 8 k-points) on 16 vCPUs (AMD EPYC), summing to 7.8 min."]}}